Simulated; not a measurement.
{"formula": "MnAs4", "space_group": "C2/m", "property": "electric field gradients and quadrupole couplings", "method": {"name": "r²SCAN", "program": "dft", "known_error": "In our tests on 74 crystals, none a known magnet or with a U, 83 quadrupole couplings lay typically 10% from the measured ones, but small ones can be far off, and in four salts with nearly degenerate d orbitals Fe's Mössbauer splittings were mostly 1.6 to 3 times too large."}, "notes": ["The gradients are for atoms at rest. Vzz is the tensor's principal value of largest size. A coupling is the size of eQVzz/h, for the isotope's tabulated quadrupole moment Q (Stone, IAEA, INDC(NDS)-0833, 2021). A site's number counts its element's sites in the structure's order.", "The remaining notes are on the crystal's structure and ground state.", "r²SCAN can give a metal moments that are too large, or that the real one lacks, and can choose the wrong order."], "caution": "Some of these results are doubtful; see the notes after them.", "values": {"sites": {"Mn": {"Vzz_1e21_V_per_m2": 2.85, "asymmetry": 0.3, "isotope": "55Mn", "quadrupole_coupling_size_MHz": 22.8, "highest_NQR_line_MHz": 6.72}, "As1": {"Vzz_1e21_V_per_m2": -13.3, "asymmetry": 0.21, "Vzz_axis": "towards a neighbouring Mn", "isotope": "75As", "quadrupole_coupling_size_MHz": 100, "highest_NQR_line_MHz": 50.4}, "As2": {"Vzz_1e21_V_per_m2": -23.0, "asymmetry": 0.5, "Vzz_axis": "along b", "isotope": "75As", "quadrupole_coupling_size_MHz": 173, "highest_NQR_line_MHz": 90.0}}}, "structure": {"cell": {"a": 10.935, "b": 3.893, "c": 5.259, "beta": 106.01}, "sites": [["Mn", "2a", 0, 0, 0], ["As", "4i", 0.2306, 0, 0.3377], ["As", "4i", 0.4404, 0, 0.2598]], "relaxed_in": "r²SCAN", "starting_structure": "a guess, made by putting other elements into another crystal's structure, and relaxing or resizing it with learned potentials"}, "ground_state": {"method": "r²SCAN", "program": "dft", "energy_above_hull_meV_per_atom": 74, "magnetic_order": "antiferromagnetic"}, "notes_on_the_results": {"notes": ["By Löwdin's projections, As1's p orbital along the axis of Vzz holds 1.26 electrons, and the two across it 1.01 each on average; As2's p orbital along the axis of Vzz holds 1.47 electrons, and the two across it 1.05 each on average. These counts move charge from anions to cations, so they compare only between sites with like neighbours, and to about 0.03 electron. In our tests such counts followed large changes of a gradient, but not always those of about 10%.", "At Mn, a coarser mesh of k-points may change the gradient by up to a quarter, or by 0.04 × 10²¹ V/m² where it is small.", "The gradients are those of the magnetic state, whose order, uneven filling of the orbitals or slight distortion can give a site a gradient or an asymmetry that the structure's symmetry forbids. Where it makes a site's atoms differ, the largest is given. Vzz runs from −13.3 to −11.5 at As1. An NQR line leaves out the hyperfine field of that order, which would split it.", "The remaining notes are on the crystal's structure and ground state.", "In its magnetic order, a distortion shifts atoms by up to 0.01 Å, which is averaged out in the structure that is given."]}, "run_times": {"this_property": ["r²SCAN single point with electric field gradients, 2 runs (20 atoms, spin-polarised): 3.3 min (216 k-points) and 6.5 min (480 k-points) on 16 vCPUs (Intel Xeon).", "r²SCAN single point (20 atoms, 256 k-points, spin-polarised): 3.9 min on 16 vCPUs (Intel Xeon).", "Together these used 3.7 vCPU-hours."]}}